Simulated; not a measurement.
{"formula": "WPt2Cu", "space_group": "P4/mmm", "property": "Bader charges", "method": {"name": "r²SCAN, with Bader's analysis of the density", "program": "our DFT code", "known_error": "In our tests on over 100 crystals, our DFT code's and VASP's mean charges of an element differed by 0.01 e in the median, and by about 0.3 e at most, in perchlorates, where our DFT code's match a calculation with all the electrons."}, "notes": ["A Bader charge is not an oxidation state: in a salt it's usually smaller, and in an alloy it also counts how the atoms share the space.", "Our own script averages the atoms' charges, and gives any maximum of the density on a bond between two like atoms of a non-metal or metalloid to those atoms.", "Electrons between the atoms, as in an electride, count as an atom's unless the density has a maximum there.", "The values leave out spin–orbit coupling."], "structure": {"cell": {"a": 2.776, "c": 7.455}, "sites": [["W", "1a", 0, 0, 0], ["Pt", "2h", 0.5, 0.5, 0.2563], ["Cu", "1b", 0, 0, 0.5]], "relaxed_in": "r²SCAN", "starting_structure": "a calculated one from the Alexandria database"}, "values": {"mean_charges_e": {"W": 1.04, "Pt": -0.67, "Cu": 0.3}, "mean_basin_volumes_Å3": {"W": 12.9, "Pt": 17.0, "Cu": 10.7}}, "ground_state": {"method": "r²SCAN", "program": "our DFT code", "energy_above_hull_meV_per_atom": 1, "magnetic_order": "none"}, "run_times": {"this_property": ["Our DFT code, r²SCAN single point with Bader charges (4 atoms, 3,468 k-points): 23 s on 4 vCPUs (AMD EPYC)."]}}